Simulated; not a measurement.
{"what": "Modifying a surface, as before an etch: added F, on bare Au(100)", "coverage": "16 F atoms in the cell, which is 11.9 per nm², or 1 for each (1×1) cell of the unreconstructed face", "series": "The coverage changes, through 1, 4, 8, 12, 16, 24 and 32 in the cell.", "method": "Plane-wave PAW DFT in our DFT code, with a smooth cutoff centred on 570 eV, a Γ-centred 3×3 mesh, a dipole correction, and Gaussian smearing of 0.2 eV, extrapolated to zero. Slabs and gases were relaxed in r²SCAN+rVV10. RPBE and rev-vdW-DF2 are single points on the r²SCAN+rVV10 structures and lattice, and of those only rev-vdW-DF2 has dispersion. The cell keeps the untreated lattice, so a modified layer can be strained. Energies have no zero-point, thermal or spin–orbit terms, and none is a barrier. Each slab's energy had a search for lower electronic states, spin-polarised ones included. Each gas is the lowest of a few shapes, in each functional's own lowest spin, which needn't be the measured ground state.", "starting_surface": "Au₈₀, over 134.5 Å². The slab was cut from the bulk crystal, with 5 atomic layers. The lowest 2 are held at the bulk's places. It lacks any reconstruction that needs a larger cell or another number of atoms, which the real clean face can have.", "search": "Basin hopping with short anneals, on the learned potentials PET-MAD-XS and PET-MAD-S (1.6), which have no spin, tried 28,748 structures, with the added atoms on the surface, in its bonds and beneath it. From the lowest, 200 more were tried on another learned potential. In at least one round the lowest there didn't count, as part of its layer had come off or stood too high. The lowest structures on like materials and with other added elements were also tried here, first on a learned potential. The surface's own atoms could move, but none was added or lost. A structure didn't count if a molecule had come off, if two like added atoms had bonded, if one lay among the held atoms, or if it stood over 6 Å above the starting top. DFT calculated 20 of them and relaxed 20, with PET-MAD-S choosing the optimiser's steps. DFT ranked them without spin, apart from the few that had a search for lower states. The lowest in this cell needn't be the real surface's form, nor one that it can reach.", "known_errors": "This kind's check against measurements passed for structures, and missed for energies and levels. In r²SCAN+rVV10, 25 bond lengths of adatoms on metals, Si and Ge were off by a mean 1.3% (0.03 Å), and the commonest site was right in all 30 layers, though for I on Ni(100) the lowest structure was a rebuilt one, and not the measured overlayer. It overbound H, O, Cl and I on metals by a mean 12% of the bond to the free atom (0.41 eV in 14 cases, against a mark of 8%), and by 28% in the four with a halogen. On those 14, rev-vdW-DF2 erred by 12% and RPBE by 5%. They take the lowest calculated coverage, which can be below the measured one. In r²SCAN+rVV10, eight changes of a work function, ionisation energy or electron affinity were off by a mean 38% (0.51 eV, against a mark of 25%), and 11 of 12 measured signs were right. The largest error was 87% (2.6 eV), for O on diamond, where the search found a rebuilt layer that the real surface needn't have. Against nine measured enthalpies of reactions among main-group gases, the bare electronic energies were off by a mean 2% (0.16 eV) in r²SCAN+rVV10, 8% in RPBE, 5% in rev-vdW-DF2 and 2% in HSE06. Against four of tungsten's fluorides, which also lack spin–orbit coupling, r²SCAN+rVV10 overbound by a mean 7% (0.9 eV). Removal energies haven't been checked against measurements, and aren't etch rates. They can jump by several eV between coverages, with how well the hole heals. Of about 1,600 whose remaining atoms another calculation also reached, a fifth were over 10% lower with the rest in its lowest known form. RPBE's removal energies can be far below the others'. In one test each on Si, TiN and HfO₂, relaxing the slabs in RPBE at its own volume raised them by 1, 5 and 19% (up to 0.65 eV), which closed under a fifth of that difference. A second search, twice as hard and from another seed, ended over 0.05 eV a cell above or below the first in 3 of 78 plain overlayers, and in 33 of 76 rebuilt layers. Those 33 differed by a median 3% of the mean reaction energy (0.04 eV), and four by over 10%. On the same structures and one k-point, VASP differed from our DFT code by a mean 0.7% in both 173 reaction energies (0.01 eV) and 100 removal energies (0.03 eV). Lower structures can still have been missed. A rebuilt layer's shift of levels depends on the structure that its search ended in, which all the methods share. In 76 such layers a second search moved it by a mean 22% (0.24 eV) in r²SCAN+rVV10, and by up to 2 eV, with a change of sign. It moved 78 plain overlayers' shifts by a mean 4%, and seven of those by 0.05 to 0.5 eV.", "lowest_structure_in_r²SCAN+rVV10": "Back bonds broken in the cell: 25. Added atoms that lie beneath a neighbour: 1. Atoms other than H, N, O, S and halogens that lie over 1.2 Å from the starting places that they best match: 4 Au (up to 1.9 Å; 4 lifted by over 1.5 Å, and at most 1.9). DFT also reached a lower structure, which doesn't count, as AuF₄ had come off it. The lowest that doesn't count lies 0.24 eV a cell below this one (under 1% of the first reaction's size).", "reaction_energies_eV (negative is downhill)": [{"reaction": "1/2 F₂(g) → F(surface)", "mean_from_the_starting_surface": {"r²SCAN+rVV10": -1.92, "RPBE": -1.41, "rev-vdW-DF2": -1.7}, "methods_on_its_sign": "they agree", "mean_from_12_to_16_in_the_cell": {"r²SCAN+rVV10": -1.73, "RPBE": -1.13, "rev-vdW-DF2": -1.49}}, {"reaction": "F(g) → F(surface)", "mean_from_the_starting_surface": {"r²SCAN+rVV10": -2.78, "RPBE": -2.39, "rev-vdW-DF2": -2.87}, "methods_on_its_sign": "they agree"}, {"reaction": "HF(g) → F(surface) + 1/2 H₂(g)", "mean_from_the_starting_surface": {"r²SCAN+rVV10": 0.89, "RPBE": 1.29, "rev-vdW-DF2": 1.02}, "methods_on_its_sign": "they agree"}], "taking_off_an_atom": {"about": "The energy to take one atom of the surface into the gas, alone or with ligands from within 5 Å. PET-MAD-S ranked up to 12 unlike atoms that have enough within that reach, mostly with only their own and the nearest others, and DFT relaxed what the easiest of those left behind. That had no further search, so each value is an upper bound on its reaction's energy in this cell. A lone atom was taken from a modified site. Bonds and moves are net changes, since a like atom can drop into the hole. Only these products were tried.", "from_this_surface": [{"leaves_as": "AuF₂(g)", "its_unpaired_electrons_in_r²SCAN+rVV10": 1, "energy_eV": {"r²SCAN+rVV10": 2.69, "RPBE": 0.59, "rev-vdW-DF2": 2.04}, "methods_on_the_sign": "they agree", "bonds_cut": {"Au–F": 2, "Au–Au": 2}, "net_bonds_gained_by_the_rest": {"Au–F": 2}, "its_ligands": "It had 2 of its 2 ligands already.", "atoms_tried": 12, "largest_move_of_the_rest_Å": 0.68}, {"leaves_as": "AuF(g)", "its_unpaired_electrons_in_r²SCAN+rVV10": 0, "energy_eV": {"r²SCAN+rVV10": 3.25, "RPBE": 0.93, "rev-vdW-DF2": 2.53}, "methods_on_the_sign": "they agree", "bonds_cut": {"Au–Au": 6, "Au–F": 3}, "net_bonds_gained_by_the_rest": {"Au–F": 2}, "its_ligands": "It had 1 of its 1 ligand, but by the net change it left 1 of those behind, and took 1 from other atoms.", "atoms_tried": 12, "largest_move_of_the_rest_Å": 1.42}, {"leaves_as": "AuF₃(g)", "its_unpaired_electrons_in_r²SCAN+rVV10": 0, "energy_eV": {"r²SCAN+rVV10": 3.4, "RPBE": 1.2, "rev-vdW-DF2": 2.7}, "methods_on_the_sign": "they agree", "bonds_cut": {"Au–Au": 2, "Au–F": 7}, "net_bonds_gained_by_the_rest": {"Au–Au": 2, "Au–F": 4}, "its_ligands": "It had 2 of its 3 ligands, but by the net change it left 2 of those behind, and took 3 from other atoms.", "atoms_tried": 12, "largest_move_of_the_rest_Å": 3.86}], "from_the_starting_surface": [{"leaves_as": "Au(g)", "its_unpaired_electrons_in_r²SCAN+rVV10": 1, "energy_eV": {"r²SCAN+rVV10": 4.23, "RPBE": 2.85, "rev-vdW-DF2": 3.81}, "methods_on_the_sign": "they agree", "bonds_cut": {"Au–Au": 8}, "atoms_tried": 1, "largest_move_of_the_rest_Å": 0.12}]}, "the_modified_layer": {"about": "All in r²SCAN+rVV10, as means over each group. For the surface's own atoms, two numbers are the values before and after the modification. Bonds are judged by distance. A back bond joins two of the starting surface's atoms, other than H and terminal groups, and counts as broken once it's 25% longer or another atom has gone into it. ICOHP (more negative for a stronger covalent bond, and not a bond energy) and the bond order ICOBI come from our DFT code's own, still provisional projection, and compare only between bonds of the same elements. Bader's charges are left out where their basins are in doubt. Löwdin's depend on the projection, and show only trends.", "added_atoms": [{"atoms": "11 F, bonded to 2 Au", "height_over_those_Å": 1.0, "Bader_charge_e": -0.59, "Löwdin_charge_e": -0.56, "F–Au": {"length_Å": 2.179, "range_Å": [1.93, 2.4], "ICOHP_eV": -1.7, "ICOBI": 0.23}}, {"atoms": "4 F, bonded to 1 Au", "height_over_those_Å": 0.12, "Bader_charge_e": -0.56, "Löwdin_charge_e": -0.53, "F–Au": {"length_Å": 1.939, "ICOHP_eV": -3.24, "ICOBI": 0.44}}, {"atoms": "1 F, bonded to 2 Au, with at least one of those over 0.6 Å above it", "height_over_those_Å": -0.53, "Bader_charge_e": -0.69, "Löwdin_charge_e": -0.69, "F–Au": {"length_Å": 2.493, "ICOHP_eV": -0.39, "ICOBI": 0.05}}], "lowest_and_highest_added_atom_over_the_starting_top_Å": [-0.58, 2.1], "mean_distance_to_the_nearest_like_added_atom_Å": {"F": 2.79}, "the_surface's_atoms": [{"atoms": "9 Au, bonded to 1 F of the added atoms", "rise_Å": -0.07, "Bader_charge_e": [-0.04, 0.27], "change_of_Löwdin_charge_e": 0.29, "back_bonds_an_atom": {"before": 8.4, "kept": 7.9, "broken": 0.6}, "kept_back_bonds": {"to": "Au", "length_Å": [2.891, 2.882], "ICOHP_eV": [-0.69, -0.71], "ICOBI": [0.11, 0.117]}}, {"atoms": "3 Au, bonded to 2 F of the added atoms", "rise_Å": -0.12, "Bader_charge_e": [-0.05, 0.37], "change_of_Löwdin_charge_e": 0.37, "back_bonds_an_atom": {"before": 8.0, "kept": 6.7, "broken": 1.3}, "kept_back_bonds": {"to": "Au", "length_Å": [2.889, 2.911], "ICOHP_eV": [-0.69, -0.74], "ICOBI": [0.11, 0.127]}}, {"atoms": "2 lifted Au, bonded to 2 F of the added atoms", "rise_Å": 1.55, "Bader_charge_e": [-0.04, 0.75], "change_of_Löwdin_charge_e": 0.67, "back_bonds_an_atom": {"before": 8.0, "kept": 2.0, "broken": 6.0}, "kept_back_bonds": {"to": "Au", "length_Å": [2.899, 2.782], "ICOHP_eV": [-0.83, -0.79], "ICOBI": [0.142, 0.138]}}, {"atoms": "1 lifted Au, bonded to 4 F of the added atoms", "rise_Å": 1.86, "Bader_charge_e": [-0.05, 1.48], "change_of_Löwdin_charge_e": 1.41, "back_bonds_an_atom": {"before": 8.0, "kept": 2.0, "broken": 6.0}, "kept_back_bonds": {"to": "Au", "length_Å": [2.9, 3.514], "ICOHP_eV": [-0.83, -0.07], "ICOBI": [0.142, 0.012]}}, {"atoms": "1 lifted Au, bonded to 5 F of the added atoms", "rise_Å": 1.93, "Bader_charge_e": [-0.04, 1.53], "change_of_Löwdin_charge_e": 1.46, "back_bonds_an_atom": {"before": 8.0, "kept": 1.0, "broken": 7.0}, "kept_back_bonds": {"to": "Au", "length_Å": [2.9, 3.614], "ICOHP_eV": [-0.83, -0.04], "ICOBI": [0.142, 0.01]}}], "broken_back_bonds_in_the_cell": 25}, "levels_eV": {"work_function_before_and_after": {"r²SCAN+rVV10": [5.12, 6.81], "RPBE": [4.85, 6.47], "rev-vdW-DF2": [5.31, 6.87]}, "its_change": {"r²SCAN+rVV10": 1.69, "RPBE": 1.62, "rev-vdW-DF2": 1.56}}, "other_structures": {"others_that_r²SCAN+rVV10_relaxed_to_within_0.01_to_0.2_eV_a_cell": 5, "some_with_other_sites_or_bonds (which needn't be the next lowest)": [{"r²SCAN+rVV10_energy_above_this_one_eV_a_cell": 0.01, "added_atoms": "8 F bonded to 1 Au; 8 F bonded to 2 Au. Broken bonds of the surface's own: 24."}, {"r²SCAN+rVV10_energy_above_this_one_eV_a_cell": 3.13, "added_atoms": "16 F bonded to 2 Au. Broken bonds of the surface's own: 0."}]}, "structure": {"about": "Relaxed in r²SCAN+rVV10, in Cartesian Å, and without its 48 deepest atoms.", "cell": [[11.597, 0.0, 0.0], [0.0, 11.597, 0.0], [0.0, 0.0, 28.0]], "added": ["F 8.91 6.65 12.29", "F 10.68 0.42 12.20", "F 5.27 10.82 12.13", "F 7.71 0.45 12.13", "F 3.32 3.79 12.09", "F 0.82 2.60 12.07", "F 2.13 6.25 12.05", "F 11.23 5.01 12.01", "F 6.46 8.40 11.94", "F 8.92 9.59 11.90", "F 3.05 0.89 11.53", "F 5.18 5.93 11.45", "F 11.48 8.13 11.44", "F 6.81 3.45 11.35", "F 2.19 9.74 11.25", "F 1.35 4.43 9.60"], "others": ["Au 1.48 4.42 12.11", "Au 7.10 10.22 12.04", "Au 7.90 5.05 11.76", "Au 0.64 10.89 11.70", "Au 10.11 1.47 10.19", "Au 4.27 7.44 10.14", "Au 10.02 7.13 10.14", "Au 4.54 1.50 10.13", "Au 10.00 4.25 10.11", "Au 1.48 7.41 10.06", "Au 4.46 4.31 10.06", "Au 4.22 10.23 10.06", "Au 7.32 1.53 10.05", "Au 7.19 7.16 10.04", "Au 1.40 1.40 10.03", "Au 10.21 10.11 10.03", "Au 5.82 8.76 8.19", "Au 8.67 11.56 8.19", "Au 5.84 11.56 8.19", "Au 2.90 5.86 8.18", "Au 2.93 2.92 8.18", "Au 8.65 8.71 8.18", "Au 11.57 2.86 8.15", "Au 8.64 5.77 8.15", "Au 11.54 5.84 8.14", "Au 0.01 11.55 8.14", "Au 5.84 2.90 8.11", "Au 2.90 8.77 8.11", "Au 8.71 2.90 8.11", "Au 0.00 8.69 8.11", "Au 5.78 5.77 8.10", "Au 2.88 0.04 8.09"]}, "run_times": ["r²SCAN+rVV10 relaxation of the starting surface in our DFT code, with other functionals' single points (80 atoms): 1,830 s on 16 vCPUs (AMD EPYC).", "r²SCAN+rVV10 relaxations of a gas in our DFT code, with other functionals' single points, 8 runs (1 to 4 atoms): 29 to 3,376 s each on 8 vCPUs (AMD EPYC, AMD EPYC 9755).", "relaxations with the treatment undone, on the learned potential PET-MAD-S (1.6): 30 s on 32 vCPUs (AMD EPYC 9755).", "r²SCAN+rVV10 relaxations of the surfaces that products leave behind, in our DFT code, with other functionals' single points, 3 runs (79 to 93 atoms): 999 to 4,504 s each on 32 vCPUs (AMD EPYC, AMD EPYC 9755).", "basin hopping on the learned potentials PET-MAD-XS and PET-MAD-S (1.6), 2 runs (96 atoms): 2,127 to 2,980 s each on 16 vCPUs (AMD EPYC, Intel Xeon).", "random changes to structures, with no calculation: 6 s on 4 vCPUs (AMD EPYC).", "relaxations with a learned potential, and not DFT, 4 runs (96 atoms): 4 to 20 s each on one shared H100.", "r²SCAN+rVV10 relaxations of a coverage's candidates in our DFT code, with other functionals' single points (96 atoms): 13,068 s on 32 vCPUs (AMD EPYC 9755)."]}